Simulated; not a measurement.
{"formula": "Ba2HOI", "space_group": "C2/m", "property": "band gap", "method": {"name": "HSE06, without phonons or spin–orbit coupling, but for the values that name the coupling", "program": "dft", "known_error": "In our tests on crystals other than halides to which it gave 4 to 6 eV, HSE06 missed 14 measured band gaps by 0.4 eV on average, nearly always too narrow, and 28 edges of absorption by as much, either way."}, "notes": ["HSE06's band edges were sought on its k-mesh, at points where the ground state's bands lie at or near their edges, and where its own levels pointed to a narrower gap. So a place that symmetry doesn't fix is usually taken from those bands, and is only rough.", "The change that spin–orbit coupling makes to the gap is from HSE06 made self-consistent with it.", "Coordinates of k are in the reciprocal axes of the conventional cell."], "values": {"band_gap_eV": 4.13, "gap_type": "indirect", "valence_top_at": "zone-boundary point k = (0.5, 0.5, −0.5)", "conduction_bottom_at": "Γ", "least_direct_gap_eV": 4.55, "least_direct_gap_at": "near k = (0.39, 0, −0.05)", "band_gap_with_spin_orbit_eV": 4.11, "least_direct_gap_with_spin_orbit_eV": 4.52}, "structure": {"cell": {"a": 14.122, "b": 4.338, "c": 10.561, "beta": 119.75}, "sites": [["Ba", "4i", 0.0406, 0, 0.3077], ["Ba", "4i", 0.3498, 0, 0.942], ["O", "4i", 0.4654, 0, 0.8213], ["H", "4i", 0.1505, 0, 0.9279], ["I", "4i", 0.33, 0, 0.3613]], "relaxed_in": "r²SCAN+rVV10", "starting_structure": "a calculated one from the Alexandria database"}, "ground_state": {"method": "r²SCAN+rVV10", "program": "dft", "energy_above_hull_meV_per_atom": 4, "band_gap_eV": 3.24, "band_gap_with_spin_orbit_eV": 3.23, "magnetic_order": "none"}, "run_times": {"this_property": ["HSE06 single point with band energies, 2 runs (10 atoms, 24 k-points): 10 s (bands at 1 k-point) and 37 s (bands at 5 k-points) on 16 vCPUs (Intel Xeon).", "HSE06+SOC single point with band energies (10 atoms, 24 k-points, bands at 1 k-point): 57 s on 16 vCPUs (AMD EPYC).", "Together these used 28 vCPU-minutes."]}}